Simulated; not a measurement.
{"formula": "ZrRh2Si2", "space_group": "I4/mmm", "property": "relaxed structure and formation energy", "method": {"name": "r²SCAN", "program": "dft", "known_error": "On alloys and other crystals with few anions or none in our tests, it missed measured formation enthalpies by 0.05 eV per atom and volumes by 1.5% on average. Its competing phases and elements may have used any of our builds. Put on one zero, their energies agreed within 0.13 meV per atom in nine of ten, but about one magnetic run in fifty ended in another state."}, "notes": ["A learned potential took the relaxation's first steps, and DFT finished it. No distortion of lower symmetry was looked for, except any that an order of spins or orbitals brings, so the crystal may be unstable against one.", "The hull is built from a list of measured and predicted phases of these elements, in the same method. Most of those were relaxed by a learned potential and then loosely by DFT, which in a few left the potential's cell as it was.", "In our tests the cohesive energies of 22 transition metals missed by 0.4 eV per atom on average, and a compound carries its elements' errors in proportion.", "The states at the Fermi level are averaged over about 0.1 eV.", "The formation energy is relative to ω-Zr (lower in r²SCAN than its usual form), fcc Rh and diamond Si.", "Our list of phases has no other structure of this formula, so none was compared."], "structure": {"cell": {"a": 3.921, "c": 9.9}, "sites": [["Zr", "2a", 0, 0, 0], ["Rh", "4d", 0, 0.5, 0.25], ["Si", "4e", 0, 0, 0.383]], "relaxed_in": "r²SCAN", "before_relaxation": {"source": "a calculated one, made by putting other elements into a structure from the Materials Project or the Crystallography Open Database and relaxing it with the learned potential PET-OMat", "space_group": "I4/mmm", "cell": {"a": 3.953, "c": 9.932}, "sites": [["Zr", "2a", 0, 0, 0], ["Rh", "4d", 0, 0.5, 0.25], ["Si", "4e", 0, 0, 0.3829]]}}, "values": {"formation_energy_eV_per_atom": -1.053, "energy_above_hull_meV_per_atom": 0, "cohesive_energy_eV_per_atom": 6.23, "band_gap_eV": 0.0, "states_at_fermi_level_per_eV_per_atom": 0.35, "unenhanced_sommerfeld_coefficient_mJ_per_K2_per_mol_of_atoms": 0.83, "density_g_per_cm3": 7.71, "volume_Å3_per_atom": 15.22, "magnetic_order": "none", "dimensions_of_bonding": 3, "is_polar": false, "nearest_neighbours_Å": {"Si–Si": 2.32, "Rh–Si": 2.36, "Zr–Si": 3.0}, "neighbours": {"Zr": "8 Si at 3.00 Å and 8 Rh at 3.16 Å", "Rh": "4 Si at 2.36 Å, 4 Rh at 2.77 Å and 4 Zr at 3.16 Å [distorted cuboctahedron]", "Si": "1 Si at 2.32 Å, 4 Rh at 2.36 Å and 4 Zr at 3.00 Å"}, "shortest_distances_of_other_pairs_Å": {"Zr–Zr": 3.92}, "lowest_mixture_of_other_formulas": [{"formula": "ZrRhSi", "space_group": "Pnma", "share_of_atoms": 0.6, "formation_energy_eV_per_atom": -1.159, "structure_is_by_analogy": true}, {"formula": "RhSi", "space_group": "Pnma", "share_of_atoms": 0.4, "formation_energy_eV_per_atom": -0.846, "structure_is_from": "the Materials Project"}], "energy_above_that_mixture_meV_per_atom": -20}, "notes_on_the_results": {"notes": ["The relaxed crystal is itself among the listed phases, one built by analogy with a form of ZrCo₂Si₂.", "No lower state came from starting with parallel or opposed spins."]}, "run_times": {"relaxation_and_ground_state": ["The learned potential PET-MAD, first guess at the structure, which DFT may not use (5 atoms): 14 s on 4 vCPUs (Intel Xeon).", "r²SCAN single point, 9 runs: from 4 s (5 atoms, 400 k-points, light settings) to 14 s (10 atoms, 200 k-points, spin-polarised, light settings) on 4 vCPUs (AMD EPYC), summing to 75 s.", "r²SCAN single point (10 atoms, 288 k-points, spin-polarised, light settings): 11 s on 16 vCPUs (AMD EPYC).", "r²SCAN relaxation, 2 runs (5 atoms, 5 steps): 10 s (512 k-points) and 13 s (1,125 k-points) on 4 vCPUs (AMD EPYC).", "r²SCAN single point with band energies (5 atoms, 576 k-points, bands at 284 k-points): 11 s on 4 vCPUs (AMD EPYC).", "Together these used 11 vCPU-minutes."]}}